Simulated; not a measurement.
{"formula": "Y2AuGa8", "space_group": "P4/mmm", "property": "optical response and colour of a metal", "method": {"name": "r²SCAN", "program": "dft", "known_error": "In our tests on 21 metals, its reflectance near 633 nm missed the measured one by 4 percentage points in the median, but by 19 to 28 in copper, TiN and AuAl₂, and in an earlier test by 38 in VN."}, "notes": ["The spectrum is that of independent particles, without local fields or spin–orbit coupling. The free electrons' damping isn't calculated, but taken as 0.1 eV. The transitions between bands are smeared by 0.1 eV, and their lifetimes, which would smooth peaks and dips, are left out.", "A reflectance is a flat surface's at normal incidence, and the colour is that of its mirror reflection in daylight. They and ε are means over polarisations. The film is free-standing and has that mean ε, and the sunlight is AM1.5G. The sphere is far smaller than the wavelength, and a value for a range is a mean over photon energy.", "The lowest plasmon is taken as the first energy at which ε₁ rises through zero with an ε₂ under 2, or under 5 if that zero is sharp. The strongest peak of energy loss can lie far higher. Over 8 eV ε₁ often grazes zero, so the plasmon can be many eV wide, and another zero could have counted. Its energy hasn't been tested against measurement."], "structure": {"cell": {"a": 4.355, "c": 11.125}, "sites": [["Y", "2g", 0, 0, 0.3146], ["Au", "1a", 0, 0, 0], ["Ga", "2e", 0, 0.5, 0.5], ["Ga", "2h", 0.5, 0.5, 0.3061], ["Ga", "4i", 0, 0.5, 0.1322]], "relaxed_in": "r²SCAN", "starting_structure": "a calculated one from the Alexandria database"}, "values": {"unscreened_plasma_energy_of_free_electrons_eV": 5.21, "least_unscreened_plasma_energy_over_polarisations_eV": 3.89, "polarisation_of_plasmon_and_onset": "across c", "lowest_plasmon_eV": 13.97, "interband_onset_eV": null, "reflectance_percent": {"450 nm": 67, "550 nm": 68, "633 nm": 66, "650 nm": 66}, "permittivity_at_633_nm": {"ε1": -7.9, "ε2": 31}, "interband_ε2": {"0.5 eV": 130, "0.75 eV": 69, "1 eV": 44, "1.25 eV": 36, "1.5 eV": 32, "2 eV": 31, "3 eV": 16, "5 eV": 7.0}, "plasmonic_quality_−ε1/ε2_at_633_nm": 0.25, "colour_CIELAB": {"L*": 86, "a*": -1, "b*": 0, "C*": 1}, "sunlight_absorbed_by_an_opaque_piece_percent": 29, "daylight_through_a_10_nm_film_percent": 14, "width_of_hyperbolic_range_eV": 0.0, "absorption_of_a_small_sphere_in_water_um2_per_um3": {"400 to 700 nm": 11, "700 to 1350 nm": 3.4}, "mean_interband_ε2_from_800_to_2500_nm": 55}, "ground_state": {"method": "r²SCAN", "program": "dft", "energy_above_hull_meV_per_atom": 82, "magnetic_order": "none"}, "notes_on_the_results": {"notes": ["The free electrons' plasma energy is 5.21 eV (5.8 across c and 3.9 along c). The plasmon is given for light polarised across c, where the crystal conducts best. With the transitions between bands, the lowest plasmon lies at 13.97 eV, where that polarisation's ε₁ rises through zero and ε₂, with the free electrons' part, is 0.31.", "For light polarised across c, the ε₂ of the transitions between bands is already over 1 at 0.3 eV, the lowest energy that is looked at, so no onset is given. A clear window, in which it stays under 1 just above the plasmon, is looked for only where the plasmon lies under 5 eV.", "The absorption of a small sphere of it in water has no strong, clear peak between 0.5 and 5 eV, but rises to 74 μm² per μm³ by 5 eV. The sphere's plasmon needs ε₁ near −3.5 and a small ε₂.", "From 1.84 eV to 1.90 eV, ε₁ is negative for one polarisation and positive for another. But to count as hyperbolic it has to be larger in size than ε₂ in both, and no such range is 0.05 eV wide. Within that stretch it comes nearest at 1.88 eV, where ε is −11 + 25i across c and 0.43 + 40i along c."]}, "run_times": {"this_property": ["r²SCAN single point with independent-particle optics (11 atoms, 294 k-points, 147-point k-mesh for the optics, 146 bands, k·p interpolation between the k-points): 88 s on 4 vCPUs (AMD EPYC)."]}}